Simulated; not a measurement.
{"formula": "CsK2VF6", "space_group": "P2_1/c", "property": "orbital make-up of the electronic states", "method": {"name": "r²SCAN+U (U = 1 eV on V), with Löwdin's projections of the states", "program": "our DFT code", "known_error": "In our tests on eleven compounds of Cr to Ni, VASP's U, which acts on other orbitals than our DFT code's, gave the d states 1 to 9 points more of the valence edge, in one made the lowest empty state another band's, and moved the d states' centre up by up to 0.4 eV and the anion's p down by up to 0.6 in the five where those were compared, while another choice of orbitals often changes a share by 10 to 60% of itself."}, "notes": ["Our DFT code projects the states on free atoms' orbitals, made orthogonal by Löwdin's method, and our own script averages over energy, so counts and shares are approximate.", "A shell's centre is the mean energy of the middle 80% of its filled states, over all its element's atoms, and its marks are the means around their 10% and 90% points. Its count includes its share of the bonds, so a formally empty shell has one too.", "What a shell has below the lowest energy that is counted, as in the 2s bands of N, O and F, is left out, so its count can be short.", "Energies are from the valence-band top, and states are counted down to −12 eV, or −17 for Cs 5p and K 3p. A shell may have gaps between its marks, so its centre is a mean and needn't be a level. Weight in a distant band can pull a mark far out, and the centre too.", "The U lowers the filled states of the shell that it acts on and raises the empty ones, so these figures depend on its size.", "The shares of the highest filled and the lowest empty state are means over any states that are degenerate with them. Those within 0.3 eV can differ, since a flatter band nearby can outweigh that state.", "The rest of the states lies in shells that aren't named, such as most elements' outer s, or in no orbital, as between the atoms. Most metals' empty p shells aren't projected on, so their neighbours' counts and shares take in part of that weight.", "The empty d shell of Cs isn't projected on, so the other atoms' shares take in part of that weight.", "These states are calculated without spin–orbit coupling, which would split Cs 5p.", "The remaining notes are on the crystal's structure and ground state.", "In our tests on five chlorides and bromides, the gap in r²SCAN with a U was up to 1.5 eV too narrow. We have tested no fluoride, whose gap may be several eV too narrow.", "r²SCAN+U can choose the wrong magnetic order, or give one to a crystal that really has none."], "caution": "The crystal's structure or ground state is in some doubt; see the notes after the results.", "structure": {"cell": {"a": 6.198, "b": 6.779, "c": 10.615, "beta": 124.31}, "sites": [["Cs", "2a", 0, 0, 0], ["K", "4e", 0.218, 0.0279, 0.7274], ["V", "2d", 0.5, 0, 0.5], ["F", "4e", 0.2159, 0.1479, 0.4823], ["F", "4e", 0.2467, 0.7101, 0.8784], ["F", "4e", 0.4355, 0.1245, 0.3155]], "relaxed_in": "r²SCAN+U (U = 1 eV on V)", "starting_structure": "a calculated one from the Alexandria database"}, "values": {"filled_shells": {"Cs 5p": {"electrons_per_atom": 5.9, "centre_eV": -8.21, "lower_mark_eV": -8.3, "upper_mark_eV": -7.0}, "K 3p": {"electrons_per_atom": 6.0, "centre_eV": -13.04, "lower_mark_eV": -13.1, "upper_mark_eV": -13.0}, "V 3d": {"electrons_per_atom": 2.9, "centre_eV": -2.31, "lower_mark_eV": -5.5, "upper_mark_eV": 0.0}, "F 2p": {"electrons_per_atom": 5.7, "centre_eV": -4.47, "lower_mark_eV": -5.5, "upper_mark_eV": -3.6}}, "shares_within_0.3_eV_of_the_valence_band_top_percent": {"V 3d": 80, "F 2p": 18, "the rest": 2}, "shares_within_0.3_eV_of_the_conduction_band_bottom_percent": {"V 3d": 88, "F 2p": 10, "the rest": 2}, "shares_of_the_highest_filled_state_percent": {"V 3d": 79, "F 2p": 19, "the rest": 2}, "shares_of_the_lowest_empty_state_percent": {"V 3d": 88, "F 2p": 10, "the rest": 2}, "other_spins_edge_below_the_valence_band_top_eV": 3.46, "other_spins_edge_above_the_conduction_band_bottom_eV": 1.24, "top_and_bottom_have_opposite_spins": false}, "ground_state": {"method": "r²SCAN+U", "program": "our DFT code", "energy_above_hull_meV_per_atom": 46, "magnetic_order": "ferromagnetic", "kind_of_order_is_decided_in_this_method": false}, "notes_on_the_results": {"notes": ["The highest energy at which Cs 5p holds most of the states is −8.13 eV, and the next band begins 2.20 eV above that. The highest energy at which K 3p holds most of the states is −12.93 eV, and the next band begins 4.55 eV above that.", "The remaining notes are on the crystal's structure and ground state.", "The magnetic order is undecided, since the lowest states are too close to rank with confidence.", "The electrons with a U may settle in several states, and this is the lowest that a search found in this cell."]}, "run_times": {"this_property": ["Our DFT code, r²SCAN+U single point with density of states (20 atoms, 48 k-points, 504-point k-mesh for the density of states, spin-polarised): 2.8 min on 16 vCPUs (Intel Xeon)."]}}